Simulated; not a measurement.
{"formula": "CaLaON", "space_group": "P4/mmm", "property": "spin–orbit splittings at the band edges", "method": {"name": "r²SCAN with spin–orbit coupling", "program": "dft", "known_error": "In our tests on 11 semiconductors with no atom heavier than tellurium, r²SCAN's split-off energies were typically 5% under the measured ones (in Carrier and Wei, arXiv:cond-mat/0403409), while its gaps are usually too narrow, and its spin splittings have had only one test against measurement (Sakano et al., arXiv:1205.3005)."}, "notes": ["The bands, and so the gap, were made self-consistent with spin–orbit coupling, with no atom moved.", "The crystal has an inversion, which with time reversal keeps every level twofold, so no band's spins are split."], "caution": "The crystal's structure or ground state is in some doubt; see the notes after the results.", "values": {"r²SCAN_gap_without_the_coupling_eV": 0.44, "r²SCAN_gap_with_the_coupling_eV": 0.29, "valence_top_at": "M", "conduction_bottom_at": "Γ", "valence_spin_splitting_meV": 0, "valence_spin_splitting_coefficient_α_eV_Å": 0, "conduction_spin_splitting_meV": 0, "conduction_spin_splitting_coefficient_α_eV_Å": 0}, "structure": {"cell": {"a": 3.636, "c": 5.03}, "sites": [["Ca", "1a", 0, 0, 0], ["La", "1d", 0.5, 0.5, 0.5], ["O", "1c", 0.5, 0.5, 0], ["N", "1b", 0, 0, 0.5]], "relaxed_in": "r²SCAN", "starting_structure": "a calculated one from the Open Quantum Materials Database"}, "ground_state": {"method": "r²SCAN", "program": "dft", "energy_above_hull_meV_per_atom": 71, "magnetic_order": "none"}, "notes_on_the_results": {"notes": ["Without the coupling, neither edge is a threefold level that lies clear of the other bands, so no split-off energy is given.", "The remaining notes are on the crystal's structure and ground state.", "The crystal's relaxation moved far from the starting structure.", "The crystal's relaxation began in space group Pmma with 8 atoms in the primitive cell, and ended within 0.03 Å of the higher symmetry of space group P4/mmm.", "In r²SCAN, a gap as narrow as this crystal's is often half the real one, or less."]}, "run_times": {"this_property": ["r²SCAN+SOC single point with band energies (4 atoms, 216 k-points, with a search for the band edges over many further k-points): 11 s on 4 vCPUs (AMD EPYC)."]}}